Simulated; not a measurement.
{"formula": "CuCrHfS4", "space_group": "Imma", "property": "orbital make-up of the electronic states", "method": {"name": "r²SCAN, with Löwdin's projections of the states", "program": "our DFT code", "known_error": "In our tests on 61 crystals, our DFT code and VASP agreed within 0.05 eV on a centre and 1 point on a share nine times in ten, but another choice of orbitals often changes a share by 10 to 60% of itself, and typically moves a centre by 0.1 eV, or by 0.3 for an early metal's d and 0.7 for a metal's p."}, "notes": ["Our DFT code projects the states on free atoms' orbitals, made orthogonal by Löwdin's method, and our own script averages over energy, so counts and shares are approximate.", "A shell's centre is the mean energy of the middle 80% of its filled states, over all its element's atoms, and its marks are the means around their 10% and 90% points. Its count includes its share of the bonds, so a formally empty shell has one too.", "The shares of the highest filled and the lowest empty state are means over any states that are degenerate with them. Those within 0.3 eV can differ, since a flatter band nearby can outweigh that state.", "The rest of the states lies in shells that aren't named, such as most elements' outer s, or in no orbital, as between the atoms. Most metals' empty p shells aren't projected on, so their neighbours' counts and shares take in part of that weight.", "These states are calculated without spin–orbit coupling, which would split Hf 5d.", "The remaining notes are on the crystal's structure and ground state.", "r²SCAN can choose the wrong magnetic order, or give one to a crystal that really has none."], "caution": "The crystal's structure or ground state is in some doubt; see the notes after the results.", "structure": {"cell": {"a": 7.211, "b": 7.183, "c": 10.086}, "sites": [["Cu", "4e", 0, 0.25, 0.6201], ["Cr", "4a", 0, 0, 0], ["Hf", "4c", 0.25, 0.25, 0.25], ["S", "8h", 0, 0.0028, 0.2425], ["S", "8i", 0.2301, 0.25, 0.9995]], "relaxed_in": "r²SCAN", "starting_structure": "a calculated one from the Materials Project"}, "values": {"filled_shells": {"Cu 3d": {"electrons_per_atom": 9.7, "centre_eV": -1.81, "lower_mark_eV": -3.9, "upper_mark_eV": -0.8}, "Cr 3d": {"electrons_per_atom": 4.7, "centre_eV": -2.59, "lower_mark_eV": -5.5, "upper_mark_eV": -1.1}, "Hf 5d": {"electrons_per_atom": 2.6, "centre_eV": null, "lower_mark_eV": null, "upper_mark_eV": -1.4}, "S 3p": {"electrons_per_atom": 4.7, "centre_eV": -3.62, "lower_mark_eV": -5.5, "upper_mark_eV": -1.3}}, "shares_within_0.3_eV_of_the_valence_band_top_percent": {"S 3p": 55, "Cu 3d": 35, "Cr 3d": 4, "Hf 5d": 3, "the rest": 3}, "shares_within_0.3_eV_of_the_conduction_band_bottom_percent": {"Hf 5d": 55, "Cr 3d": 14, "S 3p": 13, "Cu 3d": 4, "the rest": 14}, "shares_of_the_highest_filled_state_percent": {"S 3p": 63, "Cu 3d": 34, "the rest": 3}, "shares_of_the_lowest_empty_state_percent": {"Hf 5d": 60, "Cr 3d": 14, "S 3p": 7, "Cu 3d": 3, "the rest": 16}}, "ground_state": {"method": "r²SCAN", "program": "our DFT code", "energy_above_hull_meV_per_atom": 0, "magnetic_order": "antiferromagnetic"}, "notes_on_the_results": {"notes": ["Part of Hf 5d lies far down, among the s bands, which pull its lower mark down to −12.6 eV, and can pull its centre too, which comes out at −4.68 eV, so neither is given as a value.", "Energies are from the valence-band top, and states are counted down to −12 eV, or −17 for Cr 3d, Hf 5d and S 3p. A shell may have gaps between its marks, so its centre is a mean and needn't be a level. Weight in a distant band can pull a mark far out, and the centre too.", "The remaining notes are on the crystal's structure and ground state.", "Without a U, the gap in r²SCAN of a compound with moments on an open d shell can be several times too narrow."]}, "run_times": {"this_property": ["Our DFT code, r²SCAN single point with density of states (28 atoms, 48 k-points, 384-point k-mesh for the density of states, spin-polarised): 3.5 min on 16 vCPUs (AMD EPYC)."]}}